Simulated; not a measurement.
{"subject": "Diffusion of Be along the coincidence interface of Cu(111) with N-terminated WC-type TaN(0001)", "series": ["Solutes and the host's own atoms diffusing along the coincidence interface of Cu(111) with N-terminated WC-type TaN(0001), in which the moving element changes", "Diffusion of Be along interfaces of Cu (fcc), in which the liner or cap changes"], "method": "Plane-wave PAW r²SCAN, at a cutoff of 510 eV, with no spin–orbit coupling, zero-point energy, tunnelling or entropy. The periodic cell has 147 sites and one defect, 8.8 Å from its images. Its size is fixed, as are the atoms at its second interface, 14.0 Å away through the Cu and 9.9 Å on the other side. The perfect crystal's cell has 108 sites, and meshes that are about as dense. A learned potential proposed the defect's forms and the hops between them, some of several atoms at once, from 4.5 Å into the Cu, where heights are negative, to 1.0 Å beyond the interface. The guest wasn't tried on the sites of the TaN or inside that, where it may lie lower. An optimiser of ours then relaxed on r²SCAN's forces the forms that might be lowest, and the forms and saddles of the lowest routes, aiming at 0.03 eV/Å, on 6 k-points and with a Gaussian smearing of 0.25 eV. Those runs had no spin. It passed by those of the host's hops that the potential, corrected by the case's DFT results, put about 0.3 eV or more under their route's top. Hops in which atoms pass from site to site in a ring round the cell were left out. Each relaxed hop was traced from end to end, in steps that move no atom by more than about 1 Å, so a short one may have no points but its ends and its top. No frequencies were calculated. Each energy is a single point on 35 k-points, with a search for lower electronic states, extrapolated from a smearing of 0.15 eV. There the program solves a few k-points and interpolates to the rest, and the search's trials take a coarser mesh. The other methods are such single points on r²SCAN's deciding structures, on 35 k-points, scaled to their own volume of Cu: PBEsol (480 eV, lengths × 0.9964) and RPBE (480 eV, lengths × 1.0269). Lengths, charges and moments are r²SCAN's. A route is a chain of hops that carries Be on without end, at least partly along the named direction, and its migration barrier is its highest point over that defect's lowest form. A guest and its vacancy or extra atom travel together, within about half the cell's width, so routes on which they part are left out. Each activation energy counts from the lowest state in its own cell, so where the interface binds the mover it can have a higher one than the crystal and still carry more. An activation energy adds the cost of forming that defect from the lowest state of Be in the same cell, with the host's atoms taken from or given to the perfect crystal.", "known_errors": "In random cases without a gap, a second search, twice as hard and on another potential, changed the easiest direction's value by 0.03 eV on average (2% of the mean value), and by over 0.1 eV in 4 of 32, and the other direction's by 0.02 eV on average (1% of the mean value), and by over 0.1 eV in 3 of 32. In tests, mostly of metals' grain boundaries, a new search in a cell of about twice the area changed the easiest direction's value by 0.15 eV on average (8% of the mean value), and by over 0.1 eV in 7 of 12, and the other direction's by 0.13 eV on average (6% of the mean value), and by over 0.1 eV in 3 of 11. One ordered boundary or interface at 0 K isn't a real one, which is more disordered and has many routes.", "lab_check": "This sort missed its lab check, of activation energies along wires' interfaces. Differences between liners or caps were off by 0.39 eV, or 128% of their measured size. Real liners and caps are often amorphous, and ours are crystals.", "clean_interface": {"method": "r²SCAN", "surface_cells_of_wire_and_partner": [4, 3], "angle_between_their_shortest_lattice_vectors_deg": 30.0, "wire_strain_percent": 0, "partner_principal_strains_percent": [-0.6, -0.6], "wire_thickness_A": 14.0, "partner_thickness_A": 9.9, "wire_atoms_in_a_full_layer": 12, "wire_atoms_added_at_the_interface": 0, "wires_outer_layers": [{"atoms": 12, "spacing_from_the_partners_first_layer_A": 1.65}], "pairs_across_the_interface": {"Cu-N": {"shortest_A": 1.88, "within_2.44_A": {"pairs_per_nm2": 31.6, "mean_A": 2.1}}, "Cu-Ta": {"shortest_A": 2.92, "within_3.62_A": {"pairs_per_nm2": 40.6, "mean_A": 3.34}}}, "work_of_parting_one_layer_within_the_wire_J_m2": 3.32, "found_by": "learned potentials' searches over translations and the number of the wire's atoms, with the lowest forms relaxed in r²SCAN. The orientation and termination were chosen, and the interface was kept sharp."}, "in_the_perfect_crystal": [{"defect": "Be on a site", "searched": {"PET-MAD": {"starts": 5, "forms": 1}, "r²SCAN": {"forms": 1}}, "forms": [{"form": "A", "Be": {"neighbours_A": {"Cu": [2.49, 2.49, 2.49, 2.49, 2.49, 2.49, 2.49, 2.49, 2.5, 2.5, 2.5, 2.5]}, "next_atom_beyond_those_A": 3.58, "Voronoi_volume_A3": 11.0, "from_the_nearest_Cu_site_A": 0.0, "Bader_charge_e": 1.26}, "over_the_lowest_form_eV": {"r²SCAN": 0.0}}], "lowest_form_over_the_lowest_state_of_Be_here_eV": {"r²SCAN": 0.0, "PBEsol": 0.0, "RPBE": 0.0}}, {"defect": "Be in place of Cu, with one Cu vacancy", "searched": {"PET-MAD": {"starts": 20, "forms": 4, "paths": 6}, "r²SCAN": {"forms": 4, "paths": 2}}, "forms": [{"form": "A", "Be": {"neighbours_A": {"Cu": [2.48, 2.48, 2.48, 2.48, 2.48, 2.48, 2.49, 2.49, 2.51, 2.51, 2.51, 2.51]}, "next_atom_beyond_those_A": 3.57, "Voronoi_volume_A3": 10.9, "from_the_nearest_Cu_site_A": 0.02, "Bader_charge_e": 1.27}, "emptiest_Cu_site_before_it_was_emptied": {"neighbours_A": {"Cu": [2.53, 2.53, 2.53, 2.53, 2.53, 2.53, 2.53, 2.53, 2.53, 2.53, 2.53, 2.53]}, "next_atom_beyond_those_A": 3.58, "Voronoi_volume_A3": 11.4}, "nearest_atom_to_that_site_now_A": 2.49, "Be_to_that_A": 3.55, "over_the_lowest_form_eV": {"r²SCAN": 0.0}}, {"form": "B", "Be": {"neighbours_A": {"Cu": [2.49, 2.49, 2.49, 2.49, 2.49, 2.49, 2.5, 2.5, 2.5, 2.5, 2.5, 2.52]}, "next_atom_beyond_those_A": 3.57, "Voronoi_volume_A3": 11.0, "from_the_nearest_Cu_site_A": 0.01, "Bader_charge_e": 1.26}, "emptiest_Cu_site_before_it_was_emptied": {"neighbours_A": {"Cu": [2.53, 2.53, 2.53, 2.53, 2.53, 2.53, 2.53, 2.53, 2.53, 2.53, 2.53, 2.53]}, "next_atom_beyond_those_A": 3.58, "Voronoi_volume_A3": 11.4}, "nearest_atom_to_that_site_now_A": 2.49, "Be_to_that_A": 5.06, "over_the_lowest_form_eV": {"r²SCAN": 0.02}}, {"form": "C", "Be": {"neighbours_A": {"Cu": [2.45, 2.46, 2.46, 2.46, 2.46, 2.48, 2.48, 2.49, 2.49, 2.49, 2.49]}, "next_atom_beyond_those_A": 3.54, "Voronoi_volume_A3": 11.4, "from_the_nearest_Cu_site_A": 0.06}, "emptiest_Cu_site_before_it_was_emptied": {"neighbours_A": {"Cu": [2.53, 2.53, 2.53, 2.53, 2.53, 2.53, 2.53, 2.53, 2.53, 2.53, 2.53, 2.53]}, "next_atom_beyond_those_A": 3.58, "Voronoi_volume_A3": 11.4}, "nearest_atom_to_that_site_now_A": 2.45, "Be_to_that_A": 2.59, "over_the_lowest_form_eV": {"r²SCAN": 0.04}}], "lowest_form_over_the_lowest_state_of_Be_here_eV": {"r²SCAN": 1.15, "PBEsol": 1.24, "RPBE": 0.99}, "main_hops": [{"hop": 1, "between_forms": ["C", "C"], "atoms_that_move_A": [["Be", 2.64]], "Be_at_the_top": {"neighbours_A": {"Cu": [2.23, 2.23, 2.23, 2.23, 2.72, 2.72, 2.72, 2.72]}, "next_atom_beyond_those_A": 3.32, "Voronoi_volume_A3": 13.6, "Bader_charge_e": 1.48}, "top_over_its_two_ends_eV": {"r²SCAN": [0.61, 0.61]}, "top_over_the_lowest_form_eV": {"r²SCAN": 0.65}}, {"hop": 2, "between_forms": ["C", "C"], "atoms_that_move_A": [["Cu", 2.38]], "Cu_at_the_top": {"neighbours_A": {"Be": [2.24], "Cu": [2.31, 2.35, 2.42, 2.6, 2.61, 2.83, 2.83]}, "next_atom_beyond_those_A": 3.14, "Voronoi_volume_A3": 14.2, "Bader_charge_e": -0.2}, "top_over_its_two_ends_eV": {"r²SCAN": [0.61, 0.61]}, "top_over_the_lowest_form_eV": {"r²SCAN": 0.65}}], "lowest_route_in_any_direction": {"hops_in_a_repeat": 4, "repeat_A": 2.53, "highest_hop": 2, "migration_barrier_eV": {"r²SCAN": 0.65, "PBEsol": 0.65, "RPBE": 0.58}}}, {"defect": "Be as an interstitial, or on a site beside an interstitial Cu atom", "searched": {"PET-MAD": {"starts": 46, "forms": 3, "paths": 26}, "r²SCAN": {"forms": 2, "paths": 1}}, "forms": [{"form": "A", "Be": {"neighbours_A": {"Cu": [2.01, 2.01, 2.02, 2.02, 2.02, 2.03]}, "next_atom_beyond_those_A": 3.02, "Voronoi_volume_A3": 8.2, "from_the_nearest_Cu_site_A": 1.73, "Bader_charge_e": 1.42}, "over_the_lowest_form_eV": {"r²SCAN": 0.0}}, {"form": "B", "Be": {"neighbours_A": {"Cu": [1.99, 1.99, 2.0, 2.05, 2.06, 2.07]}, "next_atom_beyond_those_A": 2.79, "Voronoi_volume_A3": 8.2, "from_the_nearest_Cu_site_A": 1.64, "Bader_charge_e": 1.43}, "over_the_lowest_form_eV": {"r²SCAN": 0.0}}], "lowest_form_over_the_lowest_state_of_Be_here_eV": {"r²SCAN": 2.03, "PBEsol": 2.07, "RPBE": 1.68}, "main_hops": [{"hop": 1, "between_forms": ["B", "B"], "atoms_that_move_A": [["Be", 2.3]], "Be_at_the_top": {"neighbours_A": {"Cu": [1.89, 1.89, 2.2, 2.2, 2.2, 2.21]}, "next_atom_beyond_those_A": 2.77, "Voronoi_volume_A3": 8.7, "Bader_charge_e": 1.43}, "top_over_its_two_ends_eV": {"r²SCAN": [0.57, 0.57]}, "top_over_the_lowest_form_eV": {"r²SCAN": 0.57}}], "lowest_route_in_any_direction": {"hops_in_a_repeat": 1, "repeat_A": 2.53, "highest_hop": 1, "migration_barrier_eV": {"r²SCAN": 0.57, "PBEsol": 0.58, "RPBE": 0.51}}}], "at_the_interface": [{"defect": "Be on a site", "searched": {"PET-MAD": {"starts": 20, "forms": 4}, "r²SCAN": {"forms": 1}}, "forms": [{"form": "A", "Be": {"height_A": 0.18, "neighbours_A": {"N": [1.68, 1.68, 1.76]}, "next_atom_beyond_those_A": 2.3, "Voronoi_volume_A3": 9.4, "from_the_nearest_Cu_site_A": 1.26, "Bader_charge_e": 1.68}, "over_the_lowest_form_eV": {"r²SCAN": 0.0}}], "lowest_form_over_the_lowest_state_of_Be_here_eV": {"r²SCAN": 0.0, "PBEsol": 0.0, "RPBE": 0.0}}, {"defect": "Be in place of Cu, with one Cu vacancy", "searched": {"PET-MAD": {"starts": 96, "forms": 70, "paths": 136}, "r²SCAN": {"forms": 9, "paths": 7, "further_tops_looked_at": 7}}, "forms": [{"form": "A", "Be": {"height_A": 0.16, "neighbours_A": {"N": [1.66, 1.71, 1.76]}, "next_atom_beyond_those_A": 2.3, "Voronoi_volume_A3": 10.1, "from_the_nearest_Cu_site_A": 1.23, "Bader_charge_e": 1.68}, "emptiest_Cu_site_before_it_was_emptied": {"height_A": -0.77, "neighbours_A": {"N": [2.13, 2.14]}, "next_atom_beyond_those_A": 2.48, "Voronoi_volume_A3": 10.9}, "nearest_atom_to_that_site_now_A": 2.14, "Be_to_that_A": 2.36, "over_the_lowest_form_eV": {"r²SCAN": 0.0}}, {"form": "B", "Be": {"height_A": 0.16, "neighbours_A": {"N": [1.65, 1.71, 1.76]}, "next_atom_beyond_those_A": 2.3, "Voronoi_volume_A3": 10.2, "from_the_nearest_Cu_site_A": 1.23, "Bader_charge_e": 1.68}, "emptiest_Cu_site_before_it_was_emptied": {"height_A": -0.77, "neighbours_A": {"N": [2.13, 2.14]}, "next_atom_beyond_those_A": 2.48, "Voronoi_volume_A3": 10.9}, "nearest_atom_to_that_site_now_A": 2.14, "Be_to_that_A": 2.35, "over_the_lowest_form_eV": {"r²SCAN": 0.0}}, {"form": "C", "Be": {"height_A": 0.18, "neighbours_A": {"N": [1.68, 1.69, 1.75]}, "next_atom_beyond_those_A": 2.32, "Voronoi_volume_A3": 9.6, "from_the_nearest_Cu_site_A": 1.25, "Bader_charge_e": 1.68}, "emptiest_Cu_site_before_it_was_emptied": {"height_A": -0.77, "neighbours_A": {"N": [2.13, 2.14]}, "next_atom_beyond_those_A": 2.48, "Voronoi_volume_A3": 10.9}, "nearest_atom_to_that_site_now_A": 2.17, "Be_to_that_A": 4.79, "over_the_lowest_form_eV": {"r²SCAN": 0.06}}, {"form": "D", "Be": {"height_A": 0.17, "neighbours_A": {"N": [1.68, 1.68, 1.76]}, "next_atom_beyond_those_A": 2.38, "Voronoi_volume_A3": 9.4, "from_the_nearest_Cu_site_A": 1.25, "Bader_charge_e": 1.68}, "emptiest_Cu_site_before_it_was_emptied": {"height_A": -0.77, "neighbours_A": {"N": [2.13, 2.14]}, "next_atom_beyond_those_A": 2.48, "Voronoi_volume_A3": 10.9}, "nearest_atom_to_that_site_now_A": 2.16, "Be_to_that_A": 4.33, "over_the_lowest_form_eV": {"r²SCAN": 0.11}}, {"form": "E", "Be": {"height_A": 0.17, "neighbours_A": {"N": [1.68, 1.68, 1.78]}, "next_atom_beyond_those_A": 2.29, "Voronoi_volume_A3": 9.4, "from_the_nearest_Cu_site_A": 1.24, "Bader_charge_e": 1.68}, "emptiest_Cu_site_before_it_was_emptied": {"height_A": -0.77, "neighbours_A": {"N": [2.13, 2.14]}, "next_atom_beyond_those_A": 2.48, "Voronoi_volume_A3": 10.9}, "nearest_atom_to_that_site_now_A": 2.15, "Be_to_that_A": 3.91, "over_the_lowest_form_eV": {"r²SCAN": 0.21}}, {"form": "F", "Be": {"height_A": -0.28, "neighbours_A": {"N": [1.7, 1.72]}, "next_atom_beyond_those_A": 2.45, "Voronoi_volume_A3": 10.4, "from_the_nearest_Cu_site_A": 0.49, "Bader_charge_e": 1.57}, "emptiest_Cu_site_before_it_was_emptied": {"height_A": -0.77, "neighbours_A": {"N": [2.13, 2.14]}, "next_atom_beyond_those_A": 2.48, "Voronoi_volume_A3": 10.9}, "nearest_atom_to_that_site_now_A": 2.14, "Be_to_that_A": 2.54, "over_the_lowest_form_eV": {"r²SCAN": 0.3}}], "lowest_form_over_the_lowest_state_of_Be_here_eV": {"r²SCAN": 0.31, "PBEsol": 0.4, "RPBE": 0.15}, "main_hops": [{"hop": 1, "between_forms": ["A", "one that isn't listed"], "atoms_that_move_A": [["Cu", 2.42]], "Cu_at_the_top": {"height_A": -0.86, "neighbours_A": {"N": [1.91]}, "next_atom_beyond_those_A": 2.31, "Voronoi_volume_A3": 13.3, "Bader_charge_e": 0.36}, "top_over_the_lowest_form_eV": {"r²SCAN": 0.62}}, {"hop": 2, "between_forms": ["one that isn't listed", "A"], "atoms_that_move_A": [["Be", 2.8]], "Be_at_the_top": {"height_A": -0.21, "neighbours_A": {"N": [1.62, 1.8]}, "next_atom_beyond_those_A": 2.13, "Voronoi_volume_A3": 11.3, "Bader_charge_e": 1.63}, "top_over_the_lowest_form_eV": {"r²SCAN": 0.64}}, {"hop": 3, "between_forms": ["B", "F"], "atoms_that_move_A": [["Be", 2.17]], "Be_at_the_top": {"height_A": -0.23, "neighbours_A": {"N": [1.61, 1.82]}, "next_atom_beyond_those_A": 2.13, "Voronoi_volume_A3": 11.7, "Bader_charge_e": 1.62}, "top_over_its_two_ends_eV": {"r²SCAN": [0.64, 0.34]}, "top_over_the_lowest_form_eV": {"r²SCAN": 0.64}}, {"hop": 4, "between_forms": ["E", "D"], "atoms_that_move_A": [["Cu", 2.45]], "Cu_at_the_top": {"height_A": -0.93, "neighbours_A": {"N": [1.86]}, "next_atom_beyond_those_A": 2.29, "Voronoi_volume_A3": 13.8, "Bader_charge_e": 0.34}, "top_over_its_two_ends_eV": {"r²SCAN": [0.47, 0.57]}, "top_over_the_lowest_form_eV": {"r²SCAN": 0.68}}], "lowest_route_along_[-101]": {"hops_in_a_repeat": 13, "repeat_A": {"[-101]": 2.53, "[1-21]": 4.38}, "highest_hop": 4, "migration_barrier_eV": {"r²SCAN": 0.68, "PBEsol": 0.75, "RPBE": 0.64}}, "lowest_route_along_[1-21]": {"hops_in_a_repeat": 13, "repeat_A": {"[-101]": 2.53, "[1-21]": 4.38}, "highest_hop": 4, "migration_barrier_eV": {"r²SCAN": 0.68, "PBEsol": 0.75, "RPBE": 0.64}}}, {"defect": "Be as an interstitial, or on a site beside an interstitial Cu atom", "searched": {"PET-MAD": {"starts": 137, "forms": 29, "paths": 83}, "r²SCAN": {"forms": 2, "paths": 4, "further_tops_looked_at": 3}}, "forms": [{"form": "A", "Be": {"height_A": 0.4, "neighbours_A": {"N": [1.64, 1.68, 1.69]}, "next_atom_beyond_those_A": 2.06, "Voronoi_volume_A3": 6.9, "from_the_nearest_Cu_site_A": 1.5, "Bader_charge_e": 1.66}, "over_the_lowest_form_eV": {"r²SCAN": 0.0}}, {"form": "B", "Be": {"height_A": 0.12, "neighbours_A": {"N": [1.7, 1.72, 1.74]}, "next_atom_beyond_those_A": 2.01, "Voronoi_volume_A3": 6.7, "from_the_nearest_Cu_site_A": 1.23, "Bader_charge_e": 1.62}, "host_atoms_well_off_their_sites": 1, "over_the_lowest_form_eV": {"r²SCAN": 0.91}}], "lowest_form_over_the_lowest_state_of_Be_here_eV": {"r²SCAN": 0.84, "PBEsol": 0.8, "RPBE": 0.62}, "main_hops": [{"hop": 1, "between_forms": ["A", "B"], "atoms_that_move_A": [["Be", 1.81]], "Be_at_the_top": {"height_A": 0.04, "neighbours_A": {"N": [1.59, 1.65]}, "next_atom_beyond_those_A": 1.94, "Voronoi_volume_A3": 8.0, "Bader_charge_e": 1.66}, "top_over_its_two_ends_eV": {"r²SCAN": [1.32, 0.41]}, "top_over_the_lowest_form_eV": {"r²SCAN": 1.32}}], "lowest_route_along_[-101]": {"hops_in_a_repeat": 4, "repeat_A": {"[-101]": 2.53, "[1-21]": 4.38}, "highest_hop": 1, "migration_barrier_eV": {"r²SCAN": 1.32, "PBEsol": 1.32, "RPBE": 1.05}}, "lowest_route_along_[1-21]": {"hops_in_a_repeat": 4, "repeat_A": {"[-101]": 2.53, "[1-21]": 4.38}, "highest_hop": 1, "migration_barrier_eV": {"r²SCAN": 1.32, "PBEsol": 1.32, "RPBE": 1.05}}}], "result": {"in the perfect crystal": {"carried_in_r²SCAN_by": "Be in place of Cu, with one Cu vacancy", "activation_energy_eV": {"r²SCAN": 1.79, "PBEsol": 1.89, "RPBE": 1.58}}, "along [-101]": {"carried_in_r²SCAN_by": "Be in place of Cu, with one Cu vacancy", "activation_energy_eV": {"r²SCAN": 0.98, "PBEsol": 1.15, "RPBE": 0.8}}, "along [1-21]": {"carried_in_r²SCAN_by": "Be in place of Cu, with one Cu vacancy", "activation_energy_eV": {"r²SCAN": 0.98, "PBEsol": 1.15, "RPBE": 0.8}}, "segregation_energy_eV_negative_if_bound": {"r²SCAN": -1.07, "PBEsol": -0.97, "RPBE": -1.02}, "easiest_top_over_the_lowest_state_in_the_perfect_crystal_eV": {"r²SCAN": -0.09, "PBEsol": 0.18, "RPBE": -0.22}, "easiest_direction_less_the_perfect_crystal_eV": {"r²SCAN": -0.81, "PBEsol": -0.74, "RPBE": -0.78}, "agreement": "The methods agree on the sign. In r²SCAN, PBEsol and RPBE the activation energy is lower along the interface. They span 0.07 eV, or 9% of the largest.", "with_the_segregation_energy_counted": {"about": "That difference plus the segregation energy is the change in the activation energy of the flux of Be, while it's dilute and in equilibrium with the perfect crystal. A strongly bound one soon fills its sites, and then gains less.", "easiest_direction_less_the_perfect_crystal_eV": {"r²SCAN": -1.88, "PBEsol": -1.71, "RPBE": -1.8}, "agreement": "The methods agree on the sign. In r²SCAN, PBEsol and RPBE that flux has a lower activation energy along the interface. They span 0.17 eV, or 9% of the largest."}, "log10_rates": {"about": "The common logarithm of (kT/h) exp(−E/kT), per second, with that activation energy as E. The prefactor is assumed, and entropies and correlation are left out, so it may be off by a few powers of ten.", "at_100_C": {"easiest direction": {"r²SCAN": -0.3, "PBEsol": -2.6, "RPBE": 2.1, "spread": 4.7}, "perfect crystal": {"r²SCAN": -11.3, "PBEsol": -12.6, "RPBE": -8.4, "spread": 4.2}}, "at_400_C": {"easiest direction": {"r²SCAN": 5.8, "PBEsol": 4.5, "RPBE": 7.2, "spread": 2.7}, "perfect crystal": {"r²SCAN": -0.3, "PBEsol": -1.0, "RPBE": 1.3, "spread": 2.3}}}}, "structures": {"of": "Be in place of Cu, with one Cu vacancy, at the interface, relaxed in r²SCAN", "cell_A": [[7.5849, 4.3791, 0.0], [-7.5849, 4.3791, 0.0], [0.0, 0.0, 23.9352]], "interface_at_z_A": 11.97, "symbols": "Ta Ta Ta N N N Ta Ta Ta N N N Ta Ta Ta N N N Cu Cu Cu Cu Cu Cu Cu Cu Cu Cu Cu Cu N N N Ta Ta Ta N N N Ta Ta Ta N N N N N N Ta Ta Ta N N N Ta Ta Ta N N N N N N Ta Ta Ta N N N Ta Ta Ta N N N Cu Cu Cu Cu Cu Cu Cu Cu Cu Cu Cu Cu Cu Cu Cu Cu Cu Cu Cu Cu Cu Cu Cu Cu Cu Cu Cu Cu Cu Cu Cu Cu Cu Cu Cu Cu Cu Cu Cu Cu Cu Cu Cu Cu Cu Cu Cu Cu Cu Cu Cu Cu Cu Cu Cu Cu Cu Cu Cu Cu Cu Cu Cu Cu Cu Cu Cu Cu Cu Cu Be", "lowest_form_A": [[-1.68, 2.92, 19.83], [3.37, 0.01, 19.83], [0.84, 1.46, 19.83], [1.68, 2.92, 20.98], [1.68, 0.0, 21.09], [-0.84, 1.46, 21.1], [-4.21, 7.3, 19.83], [0.84, 4.39, 19.83], [-1.69, 5.84, 19.83], [-0.84, 7.3, 20.98], [-0.84, 4.38, 21.09], [-3.37, 5.84, 21.1], [0.85, 7.3, 19.83], [5.9, 4.39, 19.83], [3.37, 5.84, 19.83], [4.21, 7.3, 20.98], [4.21, 4.38, 21.09], [1.68, 5.84, 21.1], [1.68, 2.92, 22.86], [2.97, 0.68, 22.65], [0.45, 0.78, 22.65], [-0.9, 2.92, 22.65], [-0.84, 7.3, 22.86], [0.45, 5.06, 22.65], [-2.08, 5.16, 22.65], [-3.43, 7.3, 22.65], [4.21, 7.3, 22.86], [5.5, 5.06, 22.65], [2.98, 5.16, 22.65], [1.63, 7.3, 22.65], [1.74, 2.79, 12.78], [1.74, 0.04, 12.73], [-0.87, 1.48, 12.77], [-1.68, 2.92, 14.01], [3.39, -0.03, 14.06], [0.8, 1.44, 14.02], [1.69, 2.91, 15.5], [1.68, -0.01, 15.51], [-0.85, 1.46, 15.51], [3.37, 2.92, 16.92], [3.37, -0.0, 16.93], [0.84, 1.46, 16.92], [1.68, 2.92, 18.34], [1.68, -0.0, 18.34], [-0.84, 1.46, 18.34], [-0.85, 7.29, 12.84], [-0.86, 4.38, 12.74], [-3.44, 5.82, 12.7], [-4.19, 7.31, 14.04], [0.85, 4.35, 13.99], [-1.7, 5.83, 14.01], [-0.84, 7.29, 15.5], [-0.83, 4.38, 15.49], [-3.37, 5.84, 15.51], [0.84, 7.29, 16.92], [0.84, 4.38, 16.91], [-1.68, 5.84, 16.92], [-0.84, 7.3, 18.34], [-0.84, 4.38, 18.34], [-3.37, 5.84, 18.34], [4.2, 7.31, 12.87], [4.21, 4.39, 12.75], [1.69, 5.83, 12.76], [0.86, 7.31, 13.99], [5.9, 4.37, 13.99], [3.36, 5.82, 14.01], [4.22, 7.29, 15.52], [4.22, 4.38, 15.5], [1.68, 5.83, 15.49], [5.9, 7.3, 16.92], [5.9, 4.38, 16.92], [3.37, 5.84, 16.92], [4.21, 7.3, 18.34], [4.21, 4.38, 18.34], [1.68, 5.84, 18.34], [2.95, 2.19, 0.84], [4.22, 0.04, 0.84], [1.68, 0.02, 0.78], [0.4, 2.22, 0.84], [-0.85, 1.5, 2.91], [-2.11, 3.69, 2.89], [0.41, 3.7, 2.89], [1.68, 1.5, 2.89], [0.42, 0.79, 4.96], [-0.85, 2.98, 4.96], [1.68, 2.98, 4.96], [2.94, 0.79, 4.96], [1.68, 0.09, 7.01], [0.41, 2.27, 7.03], [2.95, 2.28, 7.03], [4.21, 0.09, 7.03], [0.38, 3.76, 9.05], [1.69, 1.53, 9.09], [-0.82, 1.56, 9.16], [-2.11, 3.77, 9.09], [1.64, 3.09, 10.92], [-0.88, 2.98, 11.23], [0.42, 6.57, 0.84], [1.7, 4.42, 0.84], [-0.85, 4.4, 0.78], [-2.13, 6.6, 0.84], [-3.38, 5.88, 2.91], [-4.64, 8.07, 2.89], [-2.12, 8.08, 2.89], [-0.85, 5.88, 2.89], [-2.12, 5.17, 4.95], [-3.38, 7.36, 4.96], [-0.85, 7.36, 4.96], [0.41, 5.17, 4.95], [-0.85, 4.47, 7.0], [-2.12, 6.65, 7.03], [0.42, 6.64, 7.02], [1.67, 4.48, 7.02], [-2.12, 8.14, 9.07], [-0.85, 5.92, 9.08], [-3.4, 5.94, 9.14], [-4.64, 8.17, 9.05], [-0.82, 7.41, 10.98], [0.44, 5.22, 11.22], [-2.14, 5.26, 11.19], [-3.42, 7.43, 11.14], [5.48, 6.57, 0.84], [6.75, 4.42, 0.84], [4.21, 4.4, 0.78], [2.92, 6.6, 0.84], [1.68, 5.88, 2.91], [0.42, 8.07, 2.89], [2.94, 8.08, 2.89], [4.2, 5.88, 2.89], [2.94, 5.17, 4.95], [1.68, 7.36, 4.97], [4.21, 7.36, 4.96], [5.47, 5.17, 4.96], [4.21, 4.47, 7.01], [2.95, 6.64, 7.03], [5.48, 6.65, 7.04], [6.73, 4.47, 7.02], [2.94, 8.14, 9.06], [4.24, 5.93, 9.11], [1.68, 5.98, 9.17], [0.41, 8.15, 9.04], [4.18, 7.45, 11.0], [5.59, 5.17, 11.22], [2.97, 5.32, 11.22], [1.64, 7.64, 11.13], [2.54, 1.36, 12.13]], "top_of_the_easiest_route_A": [[-1.68, 2.92, 19.83], [3.37, 0.01, 19.83], [0.84, 1.46, 19.83], [1.68, 2.92, 20.98], [1.68, 0.0, 21.09], [-0.84, 1.46, 21.1], [-4.21, 7.3, 19.83], [0.84, 4.39, 19.83], [-1.69, 5.84, 19.83], [-0.84, 7.3, 20.98], [-0.84, 4.38, 21.09], [-3.37, 5.84, 21.1], [0.85, 7.3, 19.83], [5.9, 4.39, 19.83], [3.37, 5.84, 19.83], [4.21, 7.3, 20.98], [4.21, 4.38, 21.09], [1.68, 5.84, 21.1], [1.68, 2.92, 22.86], [2.97, 0.68, 22.65], [0.45, 0.78, 22.65], [-0.9, 2.92, 22.65], [-0.84, 7.3, 22.86], [0.45, 5.06, 22.65], [-2.08, 5.16, 22.65], [-3.43, 7.3, 22.65], [4.21, 7.3, 22.86], [5.5, 5.06, 22.65], [2.98, 5.16, 22.65], [1.63, 7.3, 22.65], [1.76, 2.78, 12.79], [1.74, 0.02, 12.73], [-0.84, 1.43, 12.79], [-1.66, 2.9, 14.01], [3.41, -0.05, 14.06], [0.82, 1.42, 14.06], [1.7, 2.9, 15.5], [1.7, -0.02, 15.51], [-0.83, 1.44, 15.52], [3.38, 2.91, 16.93], [3.38, -0.01, 16.93], [0.85, 1.45, 16.93], [1.69, 2.91, 18.34], [1.69, -0.01, 18.35], [-0.84, 1.45, 18.35], [-0.83, 7.27, 12.85], [-0.87, 4.34, 12.79], [-3.43, 5.8, 12.73], [-4.17, 7.3, 14.05], [0.86, 4.34, 13.98], [-1.68, 5.81, 14.0], [-0.83, 7.27, 15.51], [-0.82, 4.36, 15.5], [-3.36, 5.82, 15.51], [0.85, 7.28, 16.92], [0.85, 4.37, 16.92], [-1.68, 5.82, 16.92], [-0.84, 7.29, 18.34], [-0.84, 4.37, 18.34], [-3.37, 5.83, 18.35], [4.21, 7.26, 12.86], [4.24, 4.36, 12.79], [1.72, 5.82, 12.82], [0.87, 7.29, 14.01], [5.92, 4.34, 14.02], [3.38, 5.8, 14.0], [4.23, 7.28, 15.52], [4.23, 4.36, 15.52], [1.69, 5.82, 15.5], [5.91, 7.29, 16.93], [5.91, 4.36, 16.93], [3.38, 5.83, 16.92], [4.22, 7.29, 18.34], [4.22, 4.37, 18.34], [1.69, 5.83, 18.34], [2.93, 2.22, 0.84], [4.2, 0.07, 0.83], [1.66, 0.06, 0.77], [0.37, 2.25, 0.84], [-0.89, 1.57, 2.9], [-2.14, 3.76, 2.87], [0.37, 3.76, 2.87], [1.63, 1.56, 2.88], [0.35, 0.89, 4.94], [-0.91, 3.08, 4.94], [1.62, 3.07, 4.95], [2.88, 0.89, 4.94], [1.6, 0.2, 6.98], [0.32, 2.4, 7.01], [2.86, 2.4, 7.02], [4.14, 0.23, 7.0], [0.34, 3.95, 9.07], [1.58, 1.64, 9.03], [-0.98, 1.75, 9.12], [-2.21, 3.94, 9.07], [1.55, 3.01, 10.93], [0.2, 1.01, 11.12], [-0.95, 3.31, 11.14], [0.4, 6.6, 0.84], [1.68, 4.45, 0.83], [-0.87, 4.43, 0.77], [-2.15, 6.63, 0.84], [-3.42, 5.95, 2.9], [-4.68, 8.13, 2.88], [-2.17, 8.14, 2.87], [-0.89, 5.94, 2.87], [-2.17, 5.28, 4.95], [-3.44, 7.46, 4.95], [-0.92, 7.47, 4.92], [0.35, 5.27, 4.93], [-0.92, 4.59, 7.0], [-2.2, 6.79, 7.02], [0.31, 6.79, 6.94], [1.6, 4.6, 6.98], [-2.23, 8.29, 9.09], [-0.94, 6.07, 9.06], [-3.5, 6.12, 9.13], [-4.77, 8.33, 9.07], [-0.91, 7.48, 11.0], [1.58, 5.34, 11.04], [-2.26, 5.42, 11.15], [-3.56, 7.64, 11.12], [5.46, 6.6, 0.84], [6.73, 4.45, 0.83], [4.19, 4.43, 0.77], [2.9, 6.63, 0.83], [1.64, 5.94, 2.89], [0.38, 8.14, 2.87], [2.9, 8.14, 2.87], [4.16, 5.94, 2.88], [2.89, 5.27, 4.93], [1.62, 7.46, 4.92], [4.16, 7.47, 4.92], [5.4, 5.28, 4.94], [4.12, 4.59, 7.01], [2.89, 6.79, 6.94], [5.39, 6.79, 7.01], [6.64, 4.61, 7.01], [2.88, 8.29, 9.02], [4.1, 6.07, 9.07], [1.58, 6.2, 8.92], [0.29, 8.3, 9.02], [4.09, 7.51, 11.0], [5.33, 5.33, 11.25], [1.6, 7.76, 11.05], [2.58, 1.36, 12.15]]}, "run_times": ["search for forms and paths on the learned potential PET-MAD, 21 runs (107 to 148 atoms): 2 to 1,058 s each on 8 vCPUs (AMD EPYC, Intel Xeon).", "search for forms and paths on the learned potential PET-MAD, 2 runs (146 to 148 atoms): 1,893 to 2,285 s each on 16 vCPUs (AMD EPYC, Intel Xeon).", "force constants on the learned potential PET-MAD, from which DFT's optimiser starts, 12 runs (146 to 148 atoms): 63 to 233 s each on 8 vCPUs (AMD EPYC, Intel Xeon).", "r²SCAN relaxations of forms, paths and saddles in the DFT code, 17 runs (146 to 148 atoms): 11 to 89 s each on one H100.", "r²SCAN single point, with a search for lower electronic states, in the DFT code, 24 runs (107 to 148 atoms): 36 to 74 s each on one H100.", "PBEsol stresses of the perfect crystal, for its lattice, in the DFT code (1 atoms): 4 s on 16 vCPUs (AMD EPYC).", "PBEsol single point, with a search for lower electronic states, in the DFT code, 16 runs (107 to 148 atoms): 24 to 45 s each on one H100.", "RPBE stresses of the perfect crystal, for its lattice, in the DFT code (1 atoms): 5 s on 16 vCPUs (AMD EPYC).", "RPBE single point, with a search for lower electronic states, in the DFT code, 16 runs (107 to 148 atoms): 24 to 42 s each on one H100.", "r²SCAN single point, with a search for lower electronic states, in the DFT code (147 atoms): 881 s on 16 vCPUs (AMD EPYC).", "PBEsol single point, with a search for lower electronic states, in the DFT code (147 atoms): 477 s on 16 vCPUs (AMD EPYC).", "RPBE single point, with a search for lower electronic states, in the DFT code (147 atoms): 590 s on 16 vCPUs (AMD EPYC).", "r²SCAN relaxations of forms, paths and saddles in the DFT code, 9 runs (107 to 109 atoms): 207 to 1,197 s each on 8 vCPUs (AMD EPYC 9755)."]}